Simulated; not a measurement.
{"formula": "RbLiZn2O3", "space_group": "P4_2/mnm", "property": "band gap under pressure", "method": {"name": "r²SCAN, from cells of slightly less and more volume with the shape and atoms relaxed, at 0 K", "program": "dft", "known_error": "In our tests of r²SCAN on nine mostly stiff crystals without moments, the gap's dE/d ln V was on average 1.0 eV from the measured one and its dE/dP 7 meV per GPa, though a soft crystal's error per GPa can be many times that."}, "notes": ["The remaining notes are on the crystal's structure and ground state.", "The gap in r²SCAN is typically 20 to 30% too narrow, by our tests."], "values": {"gap_slope_with_pressure_meV_per_GPa": 41.6, "gap_slope_with_log_volume_eV": -3.42, "least_direct_gap_slope_with_log_volume_eV": -3.42, "hydrostatic_bulk_modulus_GPa": 82.2}, "structure": {"cell": {"a": 10.308, "c": 3.419}, "sites": [["Rb", "4f", 0.1095, 0.1095, 0], ["Li", "4g", 0.2015, 0.7985, 0], ["Zn", "8i", 0.1718, 0.4271, 0], ["O", "4f", 0.3583, 0.3583, 0], ["O", "8i", 0.1545, 0.6143, 0]], "relaxed_in": "r²SCAN", "starting_structure": "a measured one from the Crystallography Open Database"}, "ground_state": {"method": "r²SCAN", "program": "dft", "energy_above_hull_meV_per_atom": 0, "band_gap_eV": 2.53, "magnetic_order": "none"}, "notes_on_the_results": {"notes": ["With 2% less and more volume (steps of 0.02 in ln V), and the shape and atoms relaxed, the pressure changes by +1.72 and −1.57 GPa, which is a bulk modulus of 82.2 GPa. Each 1% of volume changes a by 0.36% and c by 0.28%.", "The r²SCAN gap changes by +68 meV when squeezed and by −68 meV when stretched, so dE/d ln V is −3.42 eV and dE/dP is 41.6 meV per GPa.", "The gap stays direct, so the least direct gap has nearly the same slope."]}, "run_times": {"this_property": ["r²SCAN relaxation in a fixed cell, 5 runs (28 atoms, 108 k-points): from 11 s (1 step) to 21 s (5 steps) on 16 vCPUs (AMD EPYC), summing to 75 s.", "r²SCAN single point with band energies, 3 runs (28 atoms, 32 k-points, bands at 49 k-points): 10 to 11 s each on 16 vCPUs (AMD EPYC), summing to 32 s.", "Together these used 29 vCPU-minutes."]}}